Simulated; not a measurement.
{"material": "amorphous SiO₂/largely crystalline HfO₂ with an oxide layer of 75% Y and 25% Nb", "family": "dipole layers between amorphous silica and largely crystalline hafnia", "design": {"dopant": "Nb", "codopant": "Y", "share": 75}, "added_cations_1e14_per_cm2": {"Nb": 1.81, "Y": 5.44}, "method": "Learned potentials made this structure. NEP89 quenched the two films, and PET-MAD relaxed them, and then, with every mass set to 25 u, melted the middle of the stack at 5000 K, held it at 3200 K for 4.5 ps, cooled it to 1400 K in 9 ps and then to 100 K, and relaxed it. r²SCAN at 500 eV (PAW, Γ point, dipole correction) then relaxed it for up to 12 steps, towards 0.12 eV/Å. Atoms tagged 0 stayed where the potentials put them, and those tagged 2 moved as one body. The undoped stacks' and crystalline oxides' values were calculated beforehand in the DFT code, with the same PAW files. A threshold shift is the vacuum step of a blank, which is the same stack with a layer of HfO₂, less this stack's.", "check_against_measurements": "This method missed its check: for six elements, differences between mean shifts were 0.32 V off, where 0.25 was allowed and predicting no change gives 0.44. That supports a large change's direction, and not its size. The other quantities are unchecked. No measured shift was compared for Nb. Measured with Y alone, in other stacks: −0.14 V for 0.1 nm of its oxide, and −0.22 V for 0.7 nm (Zheng et al., IEEE Transactions on Electron Devices, 2022).", "limits": "There is no silicon channel, gate metal or fixed charge, and the layer was put at the interface by hand. The potentials have no explicit long-range electrostatics. PET-MAD's energies favour large dipoles more than r²SCAN's do, so it probably exaggerates differences between layers. The slab's free faces can set its gap. The melt's height is fixed by an assumed volume for each oxide, which the added thickness mostly repeats.", "note": "This is one small glass. Its step scatters from glass to glass by 0.6 to 1.2 V, depending on the layer, so only the mean of many is a prediction. A state's shares are as the DFT code divides it among the atoms, and another division would give other shares.", "zero_of_the_shifts": "The blank only adds HfO₂ to HfO₂, which should shift nothing, yet its vacuum step lies 0.26 ± 0.05 V from that of the stack with no layer, for an unknown cause. So the zero of these shifts is unsure by about that much, and those from the blank were mostly more negative than the measured ones.", "threshold_shift_of_all_cells_V": {"mean": -0.374, "standard_error": 0.071, "cells": 128, "mean_from_the_stack_with_no_layer": -0.109}, "r2SCAN": {"vacuum_step_hafnia_less_silica_eV": -1.855, "slab_gap_eV": 3.555, "highest_filled_state_shares": {"O": 0.95, "Si": 0.02, "Hf": 0.0, "Y": 0.02, "Nb": 0.0}, "lowest_empty_state_shares": {"O": 0.33, "Si": 0.01, "Hf": 0.07, "Y": 0.02, "Nb": 0.57}, "threshold_shift_V": 0.939, "largest_force_left_eV_per_angstrom": 0.733, "dopants": {"Nb": {"effective_coordination_number": 4.18, "oxygen_bond_angstrom": 1.886, "share_of_its_oxygens_on_Si": 0.22, "share_of_its_oxygens_on_Hf": 0.33}, "Y": {"effective_coordination_number": 5.01, "oxygen_bond_angstrom": 2.249, "share_of_its_oxygens_on_Si": 0.41, "share_of_its_oxygens_on_Hf": 0.56}}, "Si_O_Si_bridges": 42, "oxygens_on_one_Si": 13, "O_O_bonds": 0}, "structure_from_the_learned_potentials": {"cell_angstrom": [10.5, 10.5, 30.0], "elements": "O O O O O O O O O O Si O O Si O Si O Si Si Si O O Si O Si Si O O O O O O O O O Si Si Si Si O O O O Si Si Si Si O O O O O O Si O Si Si Si O Si Si O O O Si O O O O O O O O O Hf O O Hf O O O O Hf Hf O Hf Hf O O O O O O O Hf Hf Hf O O O Hf O O O O Hf O O O O O Hf Hf O O O O Hf O O O Hf Hf O O Hf Hf O O O Hf O Hf O O Hf Hf O Hf O Hf O O O Y Y Y Nb O Y O O O O O O O O Y O O O Nb Y O O", "tags": "1111110101100110011011001100011111101000000011001010110101000101010000002122121222221111211211111221122111122212122222112121221122222111112122111111111111111111111111", "positions_angstrom": [[2.286, 4.998, 12.181], [6.495, 7.234, 14.203], [9.794, 9.736, 11.322], [1.347, 0.489, 10.33], [10.244, 5.199, 11.346], [0.938, 6.886, 13.199], [4.453, 9.65, 7.179], [0.184, 4.354, 13.684], [8.537, 1.467, 6.73], [8.729, 7.193, 11.101], [3.755, 5.614, 12.453], [7.376, 3.233, 5.417], [0.946, 4.693, 7.419], [4.582, 3.852, 14.652], [5.389, 0.011, 10.825], [6.876, 3.673, 9.34], [5.668, 2.308, 6.942], [6.014, 9.496, 11.97], [1.606, 2.067, 10.725], [7.638, 4.477, 6.458], [7.669, 4.687, 10.404], [6.955, 2.117, 9.89], [7.037, 1.801, 6.202], [3.736, 7.984, 9.238], [0.083, 2.747, 13.306], [10.457, 10.273, 9.942], [4.227, 7.091, 6.831], [0.634, 2.072, 7.01], [2.06, 8.692, 7.312], [7.561, 9.234, 12.31], [4.651, 4.449, 13.154], [4.334, 6.056, 11.022], [6.154, 0.543, 12.928], [0.328, 2.463, 11.733], [9.425, 8.309, 13.577], [10.15, 5.696, 7.443], [8.95, 8.527, 12.014], [1.544, 3.213, 7.748], [5.978, 0.838, 9.589], [6.539, 0.26, 5.825], [0.088, 8.867, 9.144], [5.784, 6.479, 8.808], [7.687, 3.846, 7.956], [4.573, 2.698, 8.068], [4.984, 7.807, 14.175], [4.945, 7.194, 10.032], [0.469, 8.68, 7.562], [9.09, 5.178, 6.317], [5.843, 8.134, 10.95], [5.279, 3.87, 8.983], [4.856, 9.061, 13.12], [10.352, 9.984, 6.787], [2.972, 2.107, 11.537], [1.537, 0.779, 15.074], [9.738, 0.863, 8.917], [0.774, 5.447, 12.581], [5.798, 6.813, 7.2], [8.992, 5.706, 10.454], [4.536, 1.378, 9.024], [9.944, 0.983, 7.317], [3.575, 8.362, 7.649], [4.686, 8.267, 15.742], [6.461, 5.6, 6.371], [2.584, 10.301, 14.31], [6.073, 9.755, 7.042], [5.087, 2.322, 14.493], [9.519, 5.755, 8.936], [6.605, 8.215, 6.89], [3.15, 3.108, 7.407], [6.627, 10.364, 8.458], [1.504, 2.949, 9.336], [10.481, 7.232, 7.045], [4.594, 1.282, 22.766], [3.058, 8.207, 19.971], [1.092, 8.003, 24.155], [1.089, 9.257, 22.572], [2.723, 4.082, 18.362], [6.341, 5.418, 23.055], [9.841, 8.393, 16.459], [1.094, 6.531, 22.767], [6.34, 4.044, 24.525], [8.088, 9.259, 22.572], [9.842, 5.42, 23.055], [4.594, 2.751, 24.157], [9.139, 6.16, 15.701], [9.454, 6.93, 17.912], [0.25, 10.07, 17.335], [0.744, 5.847, 18.369], [8.091, 6.534, 22.765], [8.357, 7.092, 19.713], [1.204, 0.278, 19.09], [1.095, 4.006, 22.575], [5.874, 8.17, 20.416], [8.23, 2.792, 20.115], [3.499, 7.942, 17.339], [1.253, 9.267, 20.384], [1.201, 4.759, 20.008], [2.844, 1.604, 24.583], [2.841, 4.045, 24.533], [7.654, 9.86, 18.768], [8.06, 4.884, 19.961], [9.837, 1.605, 24.582], [2.844, 6.855, 24.583], [0.009, 8.502, 18.952], [6.398, 0.173, 20.987], [4.554, 6.559, 20.271], [9.543, 1.124, 17.838], [6.341, 9.295, 24.53], [8.092, 1.287, 22.756], [4.592, 6.534, 22.764], [4.659, 2.12, 17.215], [9.839, 0.169, 23.056], [9.776, 1.577, 19.677], [6.34, 6.853, 24.582], [9.842, 6.855, 24.581], [4.598, 9.258, 22.57], [4.589, 4.006, 22.574], [2.841, 0.169, 23.055], [2.789, 0.009, 21.023], [9.899, 5.185, 20.84], [1.091, 1.282, 22.772], [4.572, 9.89, 20.284], [4.593, 8.003, 24.155], [0.852, 2.826, 19.73], [2.842, 9.296, 24.524], [8.092, 2.753, 24.151], [6.529, 9.272, 17.293], [8.614, 4.985, 18.065], [8.092, 4.011, 22.569], [6.346, 1.602, 24.58], [8.091, 8.004, 24.156], [9.84, 4.047, 24.526], [6.344, 0.166, 23.054], [2.9, 5.469, 20.887], [0.581, 3.844, 16.488], [8.176, 7.813, 15.109], [7.795, 8.886, 20.458], [1.32, 2.059, 14.11], [1.092, 2.755, 24.159], [4.494, 1.391, 19.734], [2.843, 5.417, 23.06], [9.837, 9.296, 24.527], [9.752, 10.373, 20.882], [4.693, 9.46, 18.214], [1.076, 8.278, 14.771], [5.942, 2.512, 20.74], [4.017, 0.964, 12.979], [5.937, 3.34, 17.17], [3.83, 6.792, 13.612], [2.728, 1.846, 18.481], [2.28, 6.619, 16.176], [1.8, 1.175, 16.625], [3.118, 4.023, 15.371], [7.448, 2.607, 16.349], [1.96, 9.041, 16.922], [6.24, 5.399, 20.896], [4.377, 6.422, 18.366], [6.182, 3.822, 18.948], [9.122, 4.059, 15.817], [0.186, 10.379, 15.227], [7.403, 7.573, 17.116], [9.144, 2.41, 14.0], [2.063, 4.82, 16.761], [7.296, 1.241, 14.476], [7.339, 9.818, 15.575], [5.539, 4.61, 15.78]]}, "structure_after_r2SCAN": {"cell_angstrom": [10.5, 10.5, 30.0], "elements": "O O O O O O O O O O Si O O Si O Si O Si Si Si O O Si O Si Si O O O O O O O O O Si Si Si Si O O O O Si Si Si Si O O O O O O Si O Si Si Si O Si Si O O O Si O O O O O O O O O Hf O O Hf O O O O Hf Hf O Hf Hf O O O O O O O Hf Hf Hf O O O Hf O O O O Hf O O O O O Hf Hf O O O O Hf O O O Hf Hf O O Hf Hf O O O Hf O Hf O O Hf Hf O Hf O Hf O O O Y Y Y Nb O Y O O O O O O O O Y O O O Nb Y O O", "tags": "1111110101100110011011001100011111101000000011001010110101000101010000002122121222221111211211111221122111122212122222112121221122222111112122111111111111111111111111", "positions_angstrom": [[2.18, 4.898, 11.818], [6.154, 6.971, 13.933], [9.674, 9.719, 11.292], [1.327, 0.431, 10.331], [10.02, 5.114, 11.322], [0.867, 6.796, 12.884], [4.453, 9.65, 7.179], [0.315, 4.245, 13.526], [8.537, 1.467, 6.73], [8.556, 7.22, 10.916], [3.614, 5.479, 12.263], [7.376, 3.233, 5.417], [0.946, 4.693, 7.419], [4.249, 3.747, 14.505], [5.424, 0.03, 10.842], [6.876, 3.673, 9.34], [5.668, 2.308, 6.942], [5.873, 9.475, 12.015], [1.578, 2.026, 10.687], [7.638, 4.477, 6.458], [7.562, 4.72, 10.389], [6.968, 2.115, 9.881], [7.037, 1.801, 6.202], [3.736, 7.984, 9.238], [0.053, 2.689, 13.177], [10.422, 10.26, 9.935], [4.227, 7.091, 6.831], [0.634, 2.072, 7.01], [2.06, 8.692, 7.312], [7.48, 9.295, 12.331], [4.466, 4.318, 13.019], [4.343, 6.008, 10.953], [5.908, 0.397, 13.096], [0.236, 2.408, 11.597], [9.22, 7.998, 13.401], [10.15, 5.696, 7.443], [8.809, 8.468, 11.895], [1.544, 3.213, 7.748], [5.978, 0.838, 9.589], [6.539, 0.26, 5.825], [0.088, 8.867, 9.144], [5.784, 6.479, 8.808], [7.687, 3.846, 7.956], [4.573, 2.698, 8.068], [4.676, 7.612, 14.025], [4.937, 7.184, 10.017], [0.469, 8.68, 7.562], [9.09, 5.178, 6.317], [5.808, 8.128, 10.965], [5.279, 3.87, 8.983], [4.619, 8.922, 13.03], [10.352, 9.984, 6.787], [2.905, 2.034, 11.559], [1.071, 0.483, 14.853], [9.738, 0.863, 8.917], [0.715, 5.327, 12.368], [5.798, 6.813, 7.2], [8.872, 5.706, 10.389], [4.536, 1.378, 9.024], [9.944, 0.983, 7.317], [3.575, 8.362, 7.649], [4.383, 7.977, 15.624], [6.461, 5.6, 6.371], [2.114, 9.939, 14.169], [6.073, 9.755, 7.042], [4.375, 2.135, 14.539], [9.519, 5.755, 8.936], [6.605, 8.215, 6.89], [3.15, 3.108, 7.407], [6.627, 10.364, 8.458], [1.504, 2.949, 9.336], [10.481, 7.232, 7.045], [4.065, 0.722, 22.439], [2.515, 7.746, 19.421], [0.562, 7.444, 23.829], [0.56, 8.697, 22.246], [2.216, 3.625, 18.155], [5.811, 4.859, 22.728], [9.534, 7.92, 16.126], [0.565, 5.972, 22.441], [5.811, 3.484, 24.199], [7.558, 8.699, 22.246], [9.312, 4.861, 22.728], [4.064, 2.192, 23.83], [8.721, 5.639, 15.451], [8.998, 6.478, 17.6], [-0.265, 9.663, 17.042], [0.296, 5.423, 18.157], [7.562, 5.975, 22.438], [7.856, 6.567, 19.404], [0.63, -0.158, 18.834], [0.565, 3.446, 22.249], [5.35, 7.602, 20.125], [7.786, 2.307, 19.831], [2.99, 7.623, 17.23], [0.716, 8.774, 20.052], [0.715, 4.253, 19.734], [2.314, 1.044, 24.256], [2.312, 3.485, 24.207], [7.162, 9.312, 18.437], [7.602, 4.379, 19.623], [9.307, 1.046, 24.256], [2.314, 6.296, 24.256], [-0.523, 8.049, 18.625], [5.901, -0.366, 20.655], [4.081, 5.989, 19.907], [9.013, 0.712, 17.553], [5.812, 8.736, 24.204], [7.562, 0.727, 22.43], [4.062, 5.974, 22.437], [4.135, 1.264, 16.928], [9.31, -0.39, 22.729], [9.295, 1.068, 19.404], [5.811, 6.293, 24.255], [9.312, 6.295, 24.254], [4.068, 8.698, 22.244], [4.059, 3.447, 22.248], [2.312, -0.39, 22.728], [2.262, -0.56, 20.711], [9.39, 4.684, 20.55], [0.561, 0.722, 22.446], [4.073, 9.394, 19.979], [4.064, 7.443, 23.828], [0.324, 2.344, 19.454], [2.312, 8.736, 24.197], [7.562, 2.194, 23.825], [6.072, 8.749, 16.894], [8.268, 4.469, 17.797], [7.562, 3.451, 22.243], [5.817, 1.042, 24.253], [7.561, 7.444, 23.83], [9.31, 3.487, 24.2], [5.814, -0.393, 22.728], [2.391, 5.006, 20.59], [0.203, 3.52, 16.174], [7.9, 7.334, 14.819], [7.272, 8.36, 20.117], [1.211, 1.808, 13.922], [0.562, 2.195, 23.833], [3.936, 0.902, 19.515], [2.313, 4.857, 22.733], [9.307, 8.737, 24.201], [9.218, 9.833, 20.579], [4.321, 9.033, 17.993], [0.844, 8.011, 14.533], [5.506, 2.014, 20.296], [3.707, 0.744, 13.039], [5.445, 2.44, 16.588], [3.52, 6.631, 13.449], [2.225, 1.395, 18.216], [1.744, 6.406, 16.048], [1.19, 0.845, 16.411], [2.832, 4.127, 15.224], [7.06, 1.814, 15.83], [1.554, 8.835, 16.712], [5.682, 4.723, 20.472], [3.879, 5.924, 18.016], [5.797, 3.026, 18.334], [8.614, 3.545, 15.768], [-0.376, 10.184, 14.893], [7.059, 7.092, 16.807], [9.107, 2.301, 13.822], [1.598, 4.562, 16.605], [7.76, 0.48, 14.09], [7.154, 9.293, 15.349], [5.395, 4.165, 15.62]]}, "run_times": ["melt and quench of 2 cells with the learned potential PET-MAD, 64 runs (166 atoms): 2,129 to 5,341 s each on 4 vCPUs (AMD EPYC, Intel Xeon).", "r²SCAN relaxation, 128 runs (166 atoms): 112 to 781 s each on 16 vCPUs (AMD EPYC, Intel Xeon).", "HSE06 single point, 4 runs (166 atoms): 390 to 720 s each on 16 vCPUs (AMD EPYC, Intel Xeon)."]}